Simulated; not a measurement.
{"material": "amorphous Al₇₄Si₂₆ oxynitride with 11% N", "nominal_atomic_percent": {"Al": 29.08, "N": 6.68, "O": 54.03, "Si": 10.22}, "how_its_cells_were_made": "The learned potential PET-MAD-S 1.6 cooled 6 melts of about 98 atoms (starting temperature 3700 to 4000 K) at 81 to 88 K/ps, with its pressure corrected to DFT's, to 45% of their starting temperature, and then to 300 K in a few ps. VASP, in r²SCAN+rVV10 without spin, then relaxed each glass's atoms and volume at 0 K. Springs kept the hot anions from pairing. So fast a quench leaves more disorder than a real glass has, and the composition may really crystallise or unmix.", "cell": "Number 6 of 6. One cell's values scatter about the glass's.", "atoms_in_the_cell": {"Al": 28, "N": 6, "O": 53, "Si": 10}, "structure": {"method": "A learned potential's quench, last relaxed in r²SCAN+rVV10 by our DFT code.", "cubic_cell_side_angstrom": 10.27, "positions_angstrom": {"Al": [[3.48, 3.8, 7.77], [5.75, 2.55, 0.41], [2.06, 6.0, 1.92], [9.92, 5.96, 6.97], [8.38, 6.35, 9.05], [0.47, 0.32, 5.26], [7.66, 0.71, 8.72], [0.5, 3.13, 6.32], [8.28, 4.02, 4.97], [3.32, 0.6, 3.68], [6.77, 3.53, 8.09], [7.65, 1.36, 2.8], [0.74, 4.21, 9.37], [3.73, 7.71, 0.49], [5.7, 5.63, 9.14], [0.57, 0.83, 1.95], [6.89, 6.85, 6.24], [9.37, 9.25, 9.99], [2.2, 3.58, 3.43], [5.92, 8.82, 2.72], [2.87, 0.63, 0.55], [5.25, 2.8, 3.44], [3.87, 6.73, 7.54], [0.68, 1.3, 8.76], [9.19, 6.17, 2.61], [0.5, 6.95, 10.12], [2.29, 5.55, 5.34], [6.94, 1.73, 5.62]], "N": [[5.32, 8.65, 0.99], [9.49, 7.72, 3.63], [4.0, 2.01, 0.33], [0.01, 5.74, 8.75], [7.5, 9.8, 2.94], [1.95, 0.32, 7.87]], "O": [[1.96, 5.36, 3.59], [1.79, 3.7, 5.27], [0.88, 2.58, 2.74], [10.17, 3.8, 0.57], [6.86, 2.16, 9.3], [1.18, 1.18, 0.2], [3.59, 6.83, 5.12], [7.26, 3.24, 6.46], [2.6, 4.02, 9.37], [9.06, 7.52, 10.23], [0.3, 6.18, 1.56], [7.55, 9.63, 9.86], [6.28, 2.2, 2.05], [3.4, 7.19, 2.32], [9.84, 9.59, 1.42], [3.03, 9.3, 9.99], [10.13, 0.16, 3.59], [2.92, 5.28, 7.02], [2.19, 6.8, 0.3], [9.03, 1.89, 1.81], [8.38, 6.78, 7.22], [5.52, 4.51, 3.49], [9.57, 4.43, 6.11], [7.41, 4.84, 9.0], [6.92, 0.57, 7.04], [4.29, 9.31, 3.66], [5.12, 4.04, 8.21], [0.11, 9.03, 5.87], [5.56, 1.53, 4.62], [7.95, 2.36, 4.28], [2.33, 0.31, 2.23], [2.71, 4.27, 1.63], [7.5, 5.98, 2.22], [1.87, 8.32, 4.03], [0.77, 6.55, 5.7], [2.74, 8.03, 7.6], [6.77, 7.09, 9.52], [6.47, 8.53, 5.98], [2.29, 0.64, 5.18], [10.01, 1.64, 6.02], [4.36, 10.16, 6.49], [9.38, 0.53, 8.88], [4.27, 6.64, 9.34], [9.27, 4.37, 3.19], [3.45, 2.32, 6.93], [5.73, 7.27, 3.59], [0.67, 8.63, 9.25], [3.54, 2.39, 3.41], [5.55, 9.17, 8.5], [5.57, 6.33, 7.23], [0.63, 2.95, 8.12], [7.34, 5.63, 4.88], [5.12, 4.3, 0.39]], "Si": [[0.48, 7.9, 4.78], [3.45, 7.83, 3.85], [9.84, 3.3, 2.04], [6.44, 5.83, 3.42], [3.56, 3.65, 0.41], [6.25, 8.58, 9.89], [3.05, 0.81, 6.69], [2.11, 9.08, 8.6], [5.78, 9.57, 6.95], [9.1, 9.24, 2.93]]}}, "density": {"method": "The volume that VASP's r²SCAN+rVV10 gave after the learned potential's quench.", "known_error": "It was 4% from the measured density (root mean square) in 45 oxide glasses and dense films.", "g_per_cm3": 3.02}, "thermal_conductivity": {"method": "Calculated by the harmonic theory of Allen and Feldman, in r²SCAN+rVV10 without spin, by our plane-wave PAW DFT code. That relaxed the cell's atoms again at its volume, to 0.003 eV/Å, and found its force constants by perturbation theory, at 500 eV and Γ. They were interpolated to 4×4×4 wavevectors, with the long-ranged forces of the Born charges. A mode's diffusivity sums its couplings to the others by the heat flux, and we gave that sum's delta function a Gaussian's standard deviation of 1.6 meV, which is four spacings of the lower half of the modes. The modes have Bose–Einstein statistics, and the structure is frozen at every temperature. Anharmonicity, the long free paths of sound waves, any electrons' heat and a film's interfaces are left out.", "known_error": "It usually reads low, and it failed its check on films. For about 55 bulk oxide glasses at room temperature, it gave a median 0.8 of the measured value, and 0.65 to 1.1 for eight in ten. About a quarter of those were measured as diffusivities, which we multiplied by our own heat capacities. For 19 oxide and nitride films the median was 0.8 too, but that range was 0.5 to 1.6, and it predicted the changes between one laboratory's films no better than assuming none. In–Zn and In–Ga–Zn oxides read 0.45 to 0.75, and no oxide of Hf or Zr could be checked. Other temperatures are nearly unchecked, and the cold values can be much lower still, as Si₃N₄'s was at 100 K.", "at_300_k_w_per_m_k": 1.4, "along_x_y_and_z_at_300_k_w_per_m_k": [1.37, 1.52, 1.32], "by_temperature_w_per_m_k": {"100 K": 0.534, "150 K": 0.85, "200 K": 1.09, "250 K": 1.27, "300 K": 1.4, "400 K": 1.58, "500 K": 1.68, "600 K": 1.74}}, "dielectric_response": {"method": "Perturbation theory in r²SCAN+rVV10 by our DFT code, on a shifted 2×2×2 mesh, with the ions' part from the harmonic modes at Γ. One soft mode can dominate that part in a cell.", "known_error": "These weren't themselves checked against measurements. In 356 oxide cells both constants were a median 2% above those of a method in VASP, whose static constant erred by about 25% against measured oxides. That one was 1.6 to 1.8 times too high for five of nine films with much La or Zr, and only 0.4 to 0.6 of the four highest measured constants, those of Nb₂O₅, SrTa₂O₆, LaLuO₃ and a bismuth borate.", "electronic_dielectric_constant": 2.84, "static_dielectric_constant": 7.36, "mean_born_charges_e": {"Al": 2.77, "N": -2.09, "O": -1.82, "Si": 3.17}}, "run_times": ["r²SCAN+rVV10 relaxation, perturbation theory with a field and Allen–Feldman sums in our DFT code (97 atoms): 288 s on 16 vCPUs (AMD EPYC)."]}